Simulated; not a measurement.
{"material": "Rh(111) on BaWO₄(101) (scheelite structure)", "family": "metal films on oxides and halides", "design": {"metal": "Rh(111)", "substrate": "BaWO4(101)"}, "interface": "Rh(111) on BaWO₄(101) (scheelite structure)", "metal_structure": "fcc", "model": "A clean film on a clean face, at 0 K. It is strained to a common cell with at least six of its atoms to a layer, and never to a smaller one or a multiple of that, even where the two lattices match, so it usually meets the face at many different sites. The work of adhesion is the work to part them, or twice the metal's surface energy if that is less. The contact angle follows from it by the Young–Dupré equation.", "method": "r²SCAN+rVV10 with PAW at 450 eV, in the DFT code. The learned potential PET-MAD searched for the face's reconstruction and the film's placing, and DFT relaxed the lowest that it found, with the ceramic's lower half held and the film's outer layers rigid. There is no dipole correction. Each material's crystal and surface energy, and an insulator's band edges, were calculated once beforehand, and aren't among this design's timed runs.", "check_against_measurements": {"summary": "The work of adhesion was compared with published wetting, mostly read at second hand (Harding 1970, Ogino 1973, Li 1992, Gladkikh 2015, and others). Nearly all is of liquid drops, whose works were divided by 0.78, the median ratio of the liquids' measured tensions to the calculated surface energies. On 46 pairs, changes were 0.73 J/m² off, against 0.84 for predicting none, but changes of substrate alone were no better than predicting none, and Fe, Co and Ni on silica came out about 1 J/m² too low. So the least change is supported only for a change of metal. A single contact angle, fitted to all pairs, does better, at 0.60. Pairs that reacted in the laboratory were left out, though some are allowed here, such as Ti on MgO. The angle was not scored, and the height and the barrier are unchecked. Three pairs that were found later, on Y₂O₃ and BaTiO₃, were missed by 0.4 to 0.6 J/m², and leave those figures nearly as they are. Only 16 of the listed crystals were compared, so the rest are unchecked, as are films of Sb, Bi and compounds.", "properties": {"work of adhesion": {"bar": "missed, with an error in a change of 0.73 J/m² where at most 0.45 was allowed, and 73% of signs right where 80% were needed", "least_change_taken_as_resolved": "0.8 J/m²"}}, "failed": {"a work of adhesion's change between two substrates": "an error in a change of 0.68 J/m², against a bar of 0.45 and 0.60 for predicting no change"}}, "warnings": ["There is no Hubbard U, and no spin unless the metal is a magnet, so electrons that pass to the oxide's cations are poorly described."], "work_of_adhesion_J_per_m2": 0.71, "work_to_part_J_per_m2": 0.71, "work_to_part_before_sides_relax_J_per_m2": 0.92, "work_to_part_by_PET_MAD_J_per_m2": 0.42, "given_back_as_sides_relax_J_per_m2": {"film": 0.06, "ceramic": 0.14}, "contact_angle_degrees": 137, "metal_surface_energy_J_per_m2": 2.67, "ceramic_surface_energy_mean_of_both_faces_J_per_m2": 0.69, "first_layer_above_highest_ceramic_atom_angstrom": 2.26, "first_layer_to_nearest_ceramic_atom": {"Rh–Ba": {"least_angstrom": 2.93, "mean_angstrom": 3.71, "film_atoms": 12, "film_atoms_near_the_least": 2, "near_means_within_angstrom": 0.35}, "Rh–O": {"least_angstrom": 2.22, "mean_angstrom": 3.02, "film_atoms": 12, "film_atoms_near_the_least": 4, "near_means_within_angstrom": 0.35}, "Rh–W": {"least_angstrom": 3.43, "mean_angstrom": 4.19, "film_atoms": 12, "film_atoms_near_the_least": 5, "near_means_within_angstrom": 0.35}}, "in_the_top_angstrom_of_a_cell_of_the_bare_face": "3 O and 1 Ba", "area_angstrom2": 77.3, "film_principal_strains": [0.0481, -0.0109], "angle_as_laid_between_film_shortest_in_plane_bond_and_face_shortest_repeat_degrees": 0.0, "k_mesh": [5, 2, 1], "electron_barrier_with_HSE06_edges_eV": 2.37, "ceramic_HSE06_gap_on_its_mesh_eV": 6.33, "barrier_range_over_the_middle_atoms_eV": 0.39, "barrier_definition": "The bulk's HSE06 conduction edge, lined up on the electrostatic potential at the slab's middle atoms, less the slab's r²SCAN+rVV10 Fermi level. The range is the span of those atoms' line-ups. That span is between single sites of a thin, relaxed slab, and isn't the mean's error. In 173 test designs the innermost atoms alone moved the mean by at most about 0.25 eV.", "bulk_HSE06_and_r2SCAN_edges_seconds_on_16_CPUs": 168, "crystals": ["BaWO₄ is indexed in I41/a, with a = 5.615 Å, c = 12.570 Å, as DFT relaxed it. It started from the Materials Project's entry mp-19048, which PET-MAD relaxed first."], "structure_relaxed_by_PET_MAD": {"cell_angstrom": [[2.12, 5.199, 0.0], [-12.748, 5.199, 0.0], [0.0, 0.0, 28.79]], "elements": ["Ba", "Ba", "O", "O", "O", "O", "O", "O", "W", "W", "O", "O", "O", "O", "W", "W", "O", "O", "O", "O", "O", "O", "Ba", "Ba", "Ba", "Ba", "O", "O", "O", "O", "O", "O", "W", "W", "O", "O", "O", "O", "W", "W", "O", "O", "O", "O", "O", "O", "Ba", "Ba", "Rh", "Rh", "Rh", "Rh", "Rh", "Rh", "Rh", "Rh", "Rh", "Rh", "Rh", "Rh", "Rh", "Rh", "Rh", "Rh", "Rh", "Rh", "Rh", "Rh", "Rh", "Rh", "Rh", "Rh", "Rh", "Rh", "Rh", "Rh", "Rh", "Rh", "Rh", "Rh", "Rh", "Rh", "Rh", "Rh", "Rh", "Rh", "Rh", "Rh", "Rh", "Rh", "Rh", "Rh", "Rh", "Rh", "Rh", "Rh"], "positions_angstrom": [[-4.735, 4.893, 5.621], [-10.049, 10.092, 5.621], [0.157, 4.12, 5.5], [-7.277, 4.12, 5.5], [-2.626, 3.437, 5.849], [-7.94, 8.636, 5.849], [-2.678, 6.441, 6.377], [-10.112, 6.441, 6.377], [-1.026, 3.404, 6.611], [-6.34, 8.603, 6.611], [-0.538, 1.693, 6.879], [-5.852, 6.892, 6.879], [-5.365, 3.645, 7.792], [-10.678, 8.844, 7.792], [-4.781, 1.962, 7.989], [-10.095, 7.161, 7.989], [-1.059, 4.262, 8.184], [-8.493, 4.262, 8.184], [-3.159, 2.045, 8.727], [-8.473, 7.244, 8.727], [-3.73, 6.19, 9.04], [-11.164, 6.19, 9.04], [-1.073, 0.438, 9.259], [-6.387, 5.637, 9.259], [-2.558, 4.165, 10.494], [-10.016, 4.051, 10.502], [-5.256, 3.879, 10.995], [-10.559, 8.904, 10.951], [-0.484, 2.509, 10.888], [-5.762, 7.669, 10.982], [-0.443, 5.549, 12.107], [-8.036, 5.314, 11.992], [1.086, 2.532, 11.737], [-4.182, 7.863, 11.799], [-3.392, 6.269, 11.911], [-11.013, 6.074, 11.9], [-3.115, 3.048, 12.967], [-8.677, 7.856, 13.106], [-2.816, 1.382, 13.527], [-8.335, 6.16, 13.527], [0.853, 3.045, 13.398], [-6.494, 3.122, 13.487], [-1.343, 1.358, 14.545], [-6.868, 6.074, 14.55], [-2.032, 6.031, 14.6], [-9.625, 5.402, 14.529], [-4.513, 5.043, 14.031], [-12.137, 4.824, 13.992], [-4.441, 6.077, 16.934], [-3.408, 8.608, 16.866], [-6.03, 8.214, 16.838], [-8.701, 7.796, 16.847], [-4.934, 10.847, 16.756], [-7.624, 10.402, 16.733], [-10.309, 9.908, 16.935], [-12.939, 9.471, 16.843], [-9.219, 12.569, 16.847], [-11.87, 12.093, 16.732], [-1.832, 6.435, 16.745], [-0.757, 9.042, 16.857], [-2.982, 5.427, 18.98], [-1.934, 8.002, 18.938], [-4.605, 7.628, 19.012], [-7.242, 7.18, 18.967], [-3.541, 10.198, 18.968], [-6.169, 9.81, 18.915], [-8.797, 9.367, 18.96], [-11.508, 8.901, 19.0], [-7.775, 11.937, 18.953], [-10.444, 11.524, 18.969], [-13.09, 11.078, 18.935], [-12.032, 13.639, 18.948], [-1.544, 4.852, 21.102], [-0.484, 7.452, 21.102], [-3.138, 7.018, 21.102], [-5.793, 6.585, 21.102], [-2.078, 9.618, 21.102], [-4.733, 9.185, 21.102], [-7.388, 8.751, 21.102], [-10.042, 8.318, 21.102], [-6.328, 11.351, 21.102], [-8.982, 10.918, 21.102], [-11.637, 10.484, 21.102], [-10.577, 13.084, 21.102], [-4.377, 6.008, 23.29], [-3.317, 8.607, 23.29], [-5.971, 8.174, 23.29], [-8.626, 7.741, 23.29], [-4.911, 10.773, 23.29], [-7.566, 10.34, 23.29], [-10.221, 9.907, 23.29], [-12.875, 9.474, 23.29], [-9.16, 12.506, 23.29], [-11.815, 12.073, 23.29], [-1.722, 6.441, 23.29], [-0.662, 9.04, 23.29]]}, "structure_relaxed_by_DFT": {"cell_angstrom": [[2.12, 5.199, 0.0], [-12.748, 5.199, 0.0], [0.0, 0.0, 28.79]], "elements": ["Ba", "Ba", "O", "O", "O", "O", "O", "O", "W", "W", "O", "O", "O", "O", "W", "W", "O", "O", "O", "O", "O", "O", "Ba", "Ba", "Ba", "Ba", "O", "O", "O", "O", "O", "O", "W", "W", "O", "O", "O", "O", "W", "W", "O", "O", "O", "O", "O", "O", "Ba", "Ba", "Rh", "Rh", "Rh", "Rh", "Rh", "Rh", "Rh", "Rh", "Rh", "Rh", "Rh", "Rh", "Rh", "Rh", "Rh", "Rh", "Rh", "Rh", "Rh", "Rh", "Rh", "Rh", "Rh", "Rh", "Rh", "Rh", "Rh", "Rh", "Rh", "Rh", "Rh", "Rh", "Rh", "Rh", "Rh", "Rh", "Rh", "Rh", "Rh", "Rh", "Rh", "Rh", "Rh", "Rh", "Rh", "Rh", "Rh", "Rh"], "positions_angstrom": [[-4.735, 4.893, 5.621], [-10.049, 10.092, 5.621], [0.157, 4.12, 5.5], [-7.277, 4.12, 5.5], [-2.626, 3.437, 5.849], [-7.94, 8.636, 5.849], [-2.678, 6.441, 6.377], [-10.112, 6.441, 6.377], [-1.026, 3.404, 6.611], [-6.34, 8.603, 6.611], [-0.538, 1.693, 6.879], [-5.852, 6.892, 6.879], [-5.365, 3.645, 7.792], [-10.678, 8.844, 7.792], [-4.781, 1.962, 7.989], [-10.095, 7.161, 7.989], [-1.059, 4.262, 8.184], [-8.493, 4.262, 8.184], [-3.159, 2.045, 8.727], [-8.473, 7.244, 8.727], [-3.73, 6.19, 9.04], [-11.164, 6.19, 9.04], [-1.073, 0.438, 9.259], [-6.387, 5.637, 9.259], [-2.546, 4.162, 10.512], [-10.012, 4.032, 10.538], [-5.246, 3.848, 10.925], [-10.553, 8.92, 10.91], [-0.471, 2.499, 10.878], [-5.763, 7.654, 10.961], [-0.447, 5.553, 12.0], [-8.0, 5.329, 11.904], [1.106, 2.546, 11.719], [-4.175, 7.857, 11.767], [-3.382, 6.266, 11.892], [-10.965, 6.098, 11.877], [-3.13, 3.048, 12.907], [-8.676, 7.866, 13.04], [-2.816, 1.373, 13.442], [-8.324, 6.167, 13.451], [0.857, 3.07, 13.37], [-6.493, 3.147, 13.44], [-1.335, 1.36, 14.444], [-6.862, 6.084, 14.473], [-2.026, 6.014, 14.508], [-9.617, 5.394, 14.43], [-4.513, 5.028, 14.003], [-12.125, 4.84, 13.955], [-4.425, 6.08, 16.865], [-3.39, 8.599, 16.81], [-6.019, 8.205, 16.79], [-8.689, 7.795, 16.801], [-4.928, 10.844, 16.691], [-7.601, 10.405, 16.667], [-10.299, 9.902, 16.863], [-12.939, 9.456, 16.8], [-9.209, 12.564, 16.796], [-11.869, 12.08, 16.663], [-1.806, 6.43, 16.683], [-0.744, 9.048, 16.81], [-2.979, 5.432, 18.932], [-1.932, 8.01, 18.897], [-4.598, 7.626, 18.964], [-7.238, 7.178, 18.916], [-3.529, 10.199, 18.919], [-6.165, 9.806, 18.868], [-8.802, 9.364, 18.919], [-11.5, 8.903, 18.957], [-7.775, 11.935, 18.907], [-10.431, 11.524, 18.915], [-13.08, 11.08, 18.885], [-12.026, 13.644, 18.908], [-1.541, 4.854, 21.034], [-0.481, 7.453, 21.034], [-3.135, 7.02, 21.034], [-5.79, 6.587, 21.034], [-2.075, 9.619, 21.034], [-4.73, 9.186, 21.034], [-7.385, 8.753, 21.034], [-10.039, 8.32, 21.034], [-6.324, 11.352, 21.034], [-8.979, 10.919, 21.034], [-11.634, 10.486, 21.034], [-10.574, 13.085, 21.034], [-4.374, 6.009, 23.221], [-3.313, 8.608, 23.221], [-5.968, 8.175, 23.221], [-8.623, 7.742, 23.221], [-4.908, 10.775, 23.221], [-7.563, 10.342, 23.221], [-10.217, 9.908, 23.221], [-12.872, 9.475, 23.221], [-9.157, 12.508, 23.221], [-11.812, 12.074, 23.221], [-1.719, 6.442, 23.221], [-0.659, 9.042, 23.221]]}, "notes_on_the_results": {"warnings": ["The ceramic's top, from which the height is taken, is at its highest O, and 0.23 Å above the bare face's. Of the atoms in its outer 1 Å, 4 of 6 O have risen by 0.16 to 0.56 Å, 2 of 2 W have risen by 0.28 to 0.29 Å and 2 of 2 Ba have sunk by 0.13 to 0.18 Å. The rest have kept their heights within 0.1 Å."]}, "run_times": ["search of a film's placings with PET-MAD (96 atoms): 92 s on 16 vCPUs (Intel Xeon).", "r²SCAN+rVV10 relaxation of a slab, 5 runs (48 to 96 atoms): 135 to 341 s each on 16 vCPUs (AMD EPYC, Intel Xeon).", "r²SCAN+rVV10 levels of a slab (96 atoms): 78 s on 16 vCPUs (AMD EPYC)."]}